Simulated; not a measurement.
{"material": "amorphous SiO₂/largely crystalline HfO₂ with an oxide layer of 75% Sr and 25% Y", "family": "dipole layers between amorphous silica and largely crystalline hafnia", "design": {"dopant": "Y", "codopant": "Sr", "share": 75}, "added_cations_1e14_per_cm2": {"Sr": 5.44, "Y": 1.81}, "method": "Learned potentials made this structure. NEP89 quenched the two films, and PET-MAD relaxed them, and then, with every mass set to 25 u, melted the middle of the stack at 5000 K, held it at 3200 K for 4.5 ps, cooled it to 1400 K in 9 ps and then to 100 K, and relaxed it. r²SCAN at 500 eV (PAW, Γ point, dipole correction) then relaxed it for up to 12 steps, towards 0.12 eV/Å. Atoms tagged 0 stayed where the potentials put them, and those tagged 2 moved as one body. The undoped stacks' and crystalline oxides' values were calculated beforehand in the DFT code, with the same PAW files. A threshold shift is the vacuum step of a blank, which is the same stack with a layer of HfO₂, less this stack's.", "check_against_measurements": "This method missed its check: for six elements, differences between mean shifts were 0.32 V off, where 0.25 was allowed and predicting no change gives 0.44. That supports a large change's direction, and not its size. The other quantities are unchecked. Measured with Sr alone, in other stacks: the most negative of five caps of unknown dose (Kirsch et al., Applied Physics Letters, 2008), whose shifts were 0.25 to 0.6 V in size (Sivasubramani et al., VLSI Symposium 2007). Measured with Y alone, in other stacks: −0.14 V for 0.1 nm of its oxide, and −0.22 V for 0.7 nm (Zheng et al., IEEE Transactions on Electron Devices, 2022).", "limits": "There is no silicon channel, gate metal or fixed charge, and the layer was put at the interface by hand. The potentials have no explicit long-range electrostatics. PET-MAD's energies favour large dipoles more than r²SCAN's do, so it probably exaggerates differences between layers. The slab's free faces can set its gap. The melt's height is fixed by an assumed volume for each oxide, which the added thickness mostly repeats.", "note": "This is one small glass. Its step scatters from glass to glass by 0.6 to 1.2 V, depending on the layer, so only the mean of many is a prediction. A state's shares are as the DFT code divides it among the atoms, and another division would give other shares.", "zero_of_the_shifts": "The blank only adds HfO₂ to HfO₂, which should shift nothing, yet its vacuum step lies 0.26 ± 0.05 V from that of the stack with no layer, for an unknown cause. So the zero of these shifts is unsure by about that much, and those from the blank were mostly more negative than the measured ones.", "threshold_shift_of_all_cells_V": {"mean": -1.021, "standard_error": 0.069, "cells": 126, "mean_from_the_stack_with_no_layer": -0.76}, "r2SCAN": {"vacuum_step_hafnia_less_silica_eV": -0.105, "slab_gap_eV": 3.334, "highest_filled_state_shares": {"O": 0.95, "Si": 0.0, "Hf": 0.04, "Y": 0.0, "Sr": 0.0}, "lowest_empty_state_shares": {"O": 0.54, "Si": 0.09, "Hf": 0.0, "Y": 0.15, "Sr": 0.21}, "threshold_shift_V": -1.415, "largest_force_left_eV_per_angstrom": 0.094, "dopants": {"Sr": {"effective_coordination_number": 5.02, "oxygen_bond_angstrom": 2.496, "share_of_its_oxygens_on_Si": 0.55, "share_of_its_oxygens_on_Hf": 0.59}, "Y": {"effective_coordination_number": 4.92, "oxygen_bond_angstrom": 2.221, "share_of_its_oxygens_on_Si": 0.78, "share_of_its_oxygens_on_Hf": 0.44}}, "Si_O_Si_bridges": 41, "oxygens_on_one_Si": 14, "O_O_bonds": 0}, "structure_from_the_learned_potentials": {"cell_angstrom": [10.5, 10.5, 29.0], "elements": "O Si O Si O O O Si O O Si Si O O Si Si O Si O Si O O O O O O Si O O Si Si O Si O O O O O O O O O Si O Si Si Si Si O O O O O O O O Si Si O O O O Si Si O O Si O O O O Si O O Hf O Hf O O O O O O O Hf Hf O Hf O O O O O O O O O O O Hf O Hf O O O Hf Hf O Hf O Hf O O O O Hf O O O O O Hf Hf Hf O Hf O Hf O O O O O Hf Hf O Hf Hf Hf O Hf O Hf O Y Y O Sr Sr O Sr O O O Sr O O O Sr O Sr", "tags": "10011010111001110001011000111001110010000001100101111000100010110011111012112111111111122212211122222221211122212221212122211111222121122221112211111111111111111", "positions_angstrom": [[5.512, 1.12, 11.824], [8.084, 5.656, 6.638], [2.458, 1.23, 7.834], [8.712, 3.304, 11.312], [4.132, 6.094, 9.944], [4.621, 7.228, 5.543], [2.434, 2.791, 9.945], [8.967, 0.831, 7.222], [4.121, 7.051, 12.28], [5.863, 8.57, 10.764], [2.98, 3.309, 11.438], [7.81, 8.662, 6.84], [7.625, 8.585, 8.473], [8.31, 6.762, 10.718], [3.143, 6.298, 11.216], [6.786, 9.329, 9.655], [8.011, 5.58, 8.266], [2.859, 3.557, 5.805], [8.404, 7.239, 6.311], [8.226, 6.813, 12.349], [5.014, 1.647, 7.281], [9.184, 7.992, 12.839], [9.512, 3.109, 12.772], [6.356, 9.006, 6.208], [0.539, 3.223, 8.003], [4.599, 8.04, 8.006], [5.843, 2.51, 11.165], [7.114, 3.417, 11.684], [6.647, 7.089, 12.747], [5.016, 5.669, 5.957], [3.93, 6.607, 8.433], [0.216, 7.335, 14.95], [1.217, 7.441, 9.232], [2.532, 4.857, 11.732], [9.648, 1.973, 6.274], [4.716, 5.544, 7.535], [8.88, 2.008, 10.417], [10.43, 6.488, 8.99], [6.643, 5.344, 5.873], [5.637, 10.237, 8.796], [2.336, 6.854, 8.19], [2.965, 3.714, 7.416], [6.07, 1.26, 8.428], [7.763, 3.644, 14.923], [5.433, 8.106, 12.292], [10.417, 3.417, 6.484], [4.815, 8.59, 6.477], [3.555, 0.487, 16.512], [9.85, 0.458, 8.517], [0.141, 0.323, 11.139], [5.133, 0.651, 16.021], [9.298, 4.496, 10.398], [1.895, 7.22, 10.761], [3.967, 4.629, 5.21], [7.546, 1.38, 7.781], [0.984, 8.976, 9.082], [9.646, 8.364, 14.388], [3.644, 0.997, 6.692], [3.87, 9.921, 6.262], [9.304, 4.615, 6.253], [4.596, 3.537, 11.495], [1.226, 3.705, 5.501], [9.018, 5.861, 9.544], [9.081, 4.13, 14.101], [8.76, 9.914, 6.435], [3.258, 1.998, 5.445], [9.399, 0.5, 10.113], [5.12, 9.251, 13.34], [5.948, 2.372, 9.565], [8.481, 5.41, 13.15], [8.005, 10.147, 10.371], [2.073, 2.758, 8.369], [1.541, 8.203, 20.114], [3.237, 9.202, 21.968], [10.122, 2.082, 19.532], [8.655, 7.88, 20.142], [1.485, 8.087, 22.254], [3.24, 4.524, 18.152], [10.468, 1.575, 17.701], [2.039, 0.071, 19.454], [3.536, 9.535, 17.278], [8.265, 2.74, 20.182], [6.137, 4.037, 17.268], [6.841, 9.205, 18.739], [3.259, 1.671, 19.55], [3.185, 5.755, 19.772], [5.334, 5.441, 19.538], [10.236, 0.174, 23.356], [8.484, 4.272, 23.782], [4.983, 4.271, 23.79], [6.4, 6.873, 17.497], [8.487, 1.466, 23.731], [1.487, 9.526, 23.78], [3.35, 7.121, 18.295], [7.914, 5.406, 19.422], [3.17, 1.726, 17.482], [10.234, 9.202, 21.967], [8.484, 9.524, 23.782], [4.984, 6.715, 23.733], [3.236, 5.422, 23.358], [10.232, 1.425, 21.772], [3.237, 0.171, 23.359], [1.482, 6.716, 23.725], [9.049, 0.154, 19.595], [1.481, 1.467, 23.729], [10.291, 8.939, 19.239], [10.012, 5.67, 19.768], [6.74, 1.818, 18.263], [6.735, 0.172, 23.359], [3.238, 3.952, 21.968], [8.483, 2.836, 22.256], [10.12, 3.994, 18.68], [6.731, 3.953, 21.969], [3.237, 1.425, 21.776], [4.986, 9.523, 23.786], [9.815, 0.435, 16.209], [6.73, 6.676, 21.777], [4.92, 7.969, 20.211], [6.732, 9.204, 21.966], [0.071, 9.388, 17.341], [10.235, 6.674, 21.772], [8.484, 8.087, 22.256], [6.734, 5.421, 23.36], [3.382, 9.078, 19.315], [1.519, 2.59, 20.15], [6.557, 2.312, 16.113], [4.25, 5.965, 15.478], [4.77, 5.6, 17.283], [1.488, 4.274, 23.782], [3.236, 6.675, 21.775], [4.988, 1.466, 23.735], [4.712, 0.157, 19.676], [8.486, 6.713, 23.726], [6.609, 3.768, 19.303], [6.905, 0.423, 19.649], [10.236, 3.95, 21.967], [4.985, 8.085, 22.257], [1.487, 2.836, 22.255], [10.236, 5.422, 23.355], [1.4, 5.302, 20.238], [6.724, 7.194, 19.482], [5.325, 2.689, 14.56], [4.984, 2.835, 22.259], [6.734, 1.427, 21.775], [0.591, 1.164, 13.266], [4.497, 0.888, 13.746], [10.209, 4.585, 15.099], [8.92, 6.198, 16.514], [1.227, 3.451, 16.792], [2.546, 2.106, 12.437], [6.37, 9.065, 16.32], [0.156, 1.872, 15.126], [4.977, 2.827, 20.156], [7.888, 0.812, 15.97], [2.34, 10.398, 10.057], [8.352, 8.309, 15.352], [10.238, 9.91, 14.333], [10.323, 6.975, 18.345], [5.622, 4.894, 13.75], [2.736, 0.397, 15.093], [2.036, 7.832, 16.248]]}, "structure_after_r2SCAN": {"cell_angstrom": [10.5, 10.5, 29.0], "elements": "O Si O Si O O O Si O O Si Si O O Si Si O Si O Si O O O O O O Si O O Si Si O Si O O O O O O O O O Si O Si Si Si Si O O O O O O O O Si Si O O O O Si Si O O Si O O O O Si O O Hf O Hf O O O O O O O Hf Hf O Hf O O O O O O O O O O O Hf O Hf O O O Hf Hf O Hf O Hf O O O O Hf O O O O O Hf Hf Hf O Hf O Hf O O O O O Hf Hf O Hf Hf Hf O Hf O Hf O Y Y O Sr Sr O Sr O O O Sr O O O Sr O Sr", "tags": "10011010111001110001011000111001110010000001100101111000100010110011111012112111111111122212211122222221211122212221212122211111222121122221112211111111111111111", "positions_angstrom": [[5.631, 1.175, 11.726], [8.084, 5.656, 6.638], [2.458, 1.23, 7.834], [8.741, 3.334, 11.252], [4.116, 6.093, 9.942], [4.621, 7.228, 5.543], [2.437, 2.828, 9.926], [8.967, 0.831, 7.222], [4.1, 7.106, 12.246], [5.845, 8.592, 10.734], [3.021, 3.342, 11.397], [7.81, 8.662, 6.84], [7.625, 8.585, 8.473], [8.256, 6.745, 10.657], [3.128, 6.316, 11.216], [6.795, 9.342, 9.654], [8.011, 5.58, 8.266], [2.859, 3.557, 5.805], [8.404, 7.239, 6.311], [8.192, 6.864, 12.281], [5.014, 1.647, 7.281], [9.118, 8.099, 12.681], [9.509, 3.19, 12.695], [6.356, 9.006, 6.208], [0.539, 3.223, 8.003], [4.599, 8.04, 8.006], [5.895, 2.586, 11.085], [7.142, 3.521, 11.573], [6.619, 7.135, 12.703], [5.016, 5.669, 5.957], [3.93, 6.607, 8.433], [0.061, 7.324, 14.771], [1.211, 7.442, 9.226], [2.549, 4.867, 11.742], [9.648, 1.973, 6.274], [4.716, 5.544, 7.535], [8.866, 2.015, 10.379], [10.43, 6.488, 8.99], [6.643, 5.344, 5.873], [5.637, 10.237, 8.796], [2.336, 6.854, 8.19], [2.965, 3.714, 7.416], [6.07, 1.26, 8.428], [7.706, 3.703, 14.794], [5.411, 8.147, 12.261], [10.417, 3.417, 6.484], [4.815, 8.59, 6.477], [3.361, 0.568, 16.246], [9.85, 0.458, 8.517], [0.163, 0.347, 11.123], [4.948, 0.75, 15.819], [9.366, 4.497, 10.33], [1.874, 7.215, 10.751], [3.967, 4.629, 5.21], [7.546, 1.38, 7.781], [0.984, 8.976, 9.082], [9.535, 8.405, 14.257], [3.644, 0.997, 6.692], [3.87, 9.921, 6.262], [9.304, 4.615, 6.253], [4.627, 3.585, 11.407], [1.226, 3.705, 5.501], [9.023, 5.862, 9.527], [9.051, 4.173, 13.999], [8.76, 9.914, 6.435], [3.258, 1.998, 5.445], [9.407, 0.511, 10.118], [5.101, 9.308, 13.291], [5.944, 2.44, 9.486], [8.465, 5.49, 13.094], [8.019, 10.147, 10.366], [2.073, 2.758, 8.369], [1.371, 8.393, 19.835], [3.101, 9.403, 21.674], [9.978, 2.283, 19.276], [8.51, 8.062, 19.854], [1.349, 8.288, 21.96], [3.127, 4.581, 17.936], [10.268, 1.735, 17.459], [1.918, 0.245, 19.208], [3.282, 9.625, 17.006], [8.145, 2.967, 19.904], [6.036, 4.216, 17.018], [6.713, 9.374, 18.43], [3.118, 1.847, 19.257], [3.071, 5.779, 19.57], [5.231, 5.606, 19.304], [10.1, 0.376, 23.062], [8.348, 4.473, 23.489], [4.847, 4.472, 23.496], [6.22, 7.029, 17.231], [8.351, 1.667, 23.438], [1.351, 9.727, 23.486], [3.232, 7.195, 18.128], [7.798, 5.602, 19.084], [2.958, 1.822, 17.178], [10.098, 9.403, 21.673], [8.348, 9.725, 23.488], [4.849, 6.916, 23.439], [3.1, 5.623, 23.065], [10.096, 1.626, 21.478], [3.101, 0.372, 23.065], [1.346, 6.917, 23.431], [8.879, 0.342, 19.359], [1.345, 1.668, 23.435], [10.111, 9.14, 19.039], [9.896, 5.854, 19.497], [6.61, 1.982, 18.02], [6.599, 0.374, 23.065], [3.102, 4.153, 21.674], [8.347, 3.037, 21.963], [9.989, 4.183, 18.403], [6.595, 4.154, 21.675], [3.101, 1.626, 21.483], [4.85, 9.724, 23.492], [9.609, 0.555, 16.017], [6.594, 6.877, 21.483], [4.822, 8.192, 19.931], [6.597, 9.405, 21.673], [-0.104, 9.553, 17.144], [10.099, 6.875, 21.478], [8.348, 8.288, 21.962], [6.598, 5.622, 23.067], [3.232, 9.226, 19.074], [1.39, 2.779, 19.848], [6.428, 2.428, 15.925], [4.15, 6.011, 15.233], [4.615, 5.745, 17.05], [1.352, 4.475, 23.488], [3.1, 6.876, 21.481], [4.852, 1.667, 23.441], [4.564, 0.329, 19.366], [8.35, 6.914, 23.432], [6.493, 3.952, 19.05], [6.73, 0.56, 19.387], [10.1, 4.151, 21.673], [4.849, 8.286, 21.964], [1.351, 3.037, 21.961], [10.1, 5.623, 23.062], [1.256, 5.457, 20.011], [6.582, 7.372, 19.203], [5.223, 2.796, 14.362], [4.848, 3.036, 21.965], [6.598, 1.628, 21.481], [0.773, 1.058, 13.296], [4.48, 0.98, 13.557], [10.137, 4.653, 15.022], [8.67, 6.193, 16.361], [1.137, 3.559, 16.579], [2.641, 2.098, 12.347], [6.19, 9.145, 16.005], [0.002, 1.949, 14.92], [4.829, 3.016, 19.867], [7.687, 0.885, 15.717], [2.321, 10.404, 10.081], [8.213, 8.35, 15.174], [10.166, 9.929, 14.261], [10.217, 7.135, 18.058], [5.576, 4.978, 13.61], [2.591, 0.523, 14.779], [1.616, 7.853, 16.336]]}, "run_times": ["melt and quench of 2 cells with the learned potential PET-MAD, 64 runs (161 atoms): 2,506 to 7,075 s each on 4 vCPUs (AMD EPYC, Intel Xeon).", "r²SCAN relaxation, 128 runs (161 atoms): 135 to 1,122 s each on 16 vCPUs (AMD EPYC, Intel Xeon).", "HSE06 single point, 4 runs (161 atoms): 545 to 1,214 s each on 16 vCPUs (AMD EPYC, Intel Xeon)."]}